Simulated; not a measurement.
{"material": "amorphous B₅₀Si₅₀ at 2.318 g/cm³", "nominal_atomic_percent": {"B": 50.0, "Si": 50.0}, "how_its_cells_were_made": "Learned potentials (NEPs) cooled 6 melts of about 100 atoms (starting temperature 2300 to 2600 K) at 4.9 to 21 K/ps, at the stated density. Of several coolings of each, the amorphous one of lowest energy was annealed by the learned potential PET-MAD. The amorphous ones were 6 from NEP89. VASP, in r²SCAN+rVV10 without spin, then relaxed each glass's atoms at 0 K. Springs hindered gas molecules from forming while it was hot. The density is an input. So fast a quench leaves far more dangling bonds than a real film has, and the composition may really crystallise or unmix.", "cells": 6, "density": {"method": "It's an input.", "g_per_cm3": 2.32}, "pressure": {"method": "The static pressure at that density, in r²SCAN+rVV10 by our DFT code.", "known_error": "It was within 1.5 GPa of VASP's in 19 films. It depends on the quench, and isn't a prediction of a deposited film's stress.", "gpa": -2.9}, "thermal_conductivity": {"method": "Calculated by the harmonic theory of Allen and Feldman, in r²SCAN+rVV10 without spin, by our plane-wave PAW DFT code. That relaxed each cell's atoms again at its volume, to 0.003 eV/Å, and found its force constants by perturbation theory, at 500 eV and the k-point (¼, ¼, ¼). They were interpolated to 4×4×4 wavevectors. The long-ranged forces of the Born charges are left out in every cell, where the filled and empty levels at that k-point, which may be a defect's, lie within 0.5 eV, and the levels there are smeared by 0.05 eV. A mode's diffusivity sums its couplings to the others by the heat flux, and we gave that sum's delta function a Gaussian's standard deviation of 1.3 to 1.4 meV, which is four spacings of the lower half of the modes. The modes have Bose–Einstein statistics, and the structure is frozen at every temperature. Anharmonicity, the long free paths of sound waves, any electrons' heat and a film's interfaces are left out.", "known_error": "It failed its check, and can read far too low. For 17 films of silicon nitride, silicon and carbon at room temperature, it gave a median 0.7 of the measured value, and 0.4 to 1.0 for eight in ten. It told them apart no better than one constant does. Hydrogenated silicon came out at a third of the measured value, and a bulk diamond-like carbon at under a tenth. Three carbon films read 0.8 to 1.5 at room temperature, and 0.4 to 0.9 at 100 K.", "numerical_tests": "In tests on ten networks' cells, more k-points moved the value at 300 K by 1% or less, and the Born charges' forces by up to 3%. Twice the atoms raised silicon's by 11%. VASP's force constants, with our own sum, agreed within about 1% in one cell.", "cautions": ["Some of these results are doubtful; see the notes after them."], "at_300_k_w_per_m_k": 0.755, "its_standard_error_over_the_cells": 0.007, "by_cell_at_300_k_w_per_m_k": {"1": 0.785, "2": 0.734, "3": 0.748, "4": 0.765, "5": 0.753, "6": 0.748}, "thermal_diffusivity_at_300_k_mm2_per_s": 0.375, "by_temperature_w_per_m_k": {"100 K": 0.398, "150 K": 0.557, "200 K": 0.655, "250 K": 0.716, "300 K": 0.755, "400 K": 0.801, "500 K": 0.825, "600 K": 0.839}, "notes_on_the_results": {"cautions": ["In every cell, halving or doubling the Gaussian changes the value at 100 K by 11 to 18%."]}}, "minimum_thermal_conductivity": {"method": "Cahill and Pohl's formula, for comparison, with the speeds of sound from Voigt's averages of VASP's r²SCAN+rVV10 elastic constants. For those a learned potential proposed how the ions follow a strain.", "known_error": "For 17 films, the value at 300 K was a median 0.75 of the measured one, and 0.55 to 1.5 for eight in ten. It told them apart no better than one constant does.", "longitudinal_and_transverse_speeds_km_per_s": [8.89, 5.26], "at_300_k_w_per_m_k": 1.4, "at_high_temperature_w_per_m_k": 1.9}, "thermodynamics": {"method": "Our harmonic sums over the same r²SCAN+rVV10 modes of our DFT code, at constant volume.", "known_error": "They weren't checked against measurements. They leave out anharmonicity, expansion, the glass transition and the configurational entropy.", "heat_capacity_j_per_g_k": {"100 K": 0.273, "150 K": 0.47, "200 K": 0.636, "250 K": 0.767, "300 K": 0.869, "400 K": 1.01, "500 K": 1.09, "600 K": 1.14}, "vibrational_entropy_at_300_k_j_per_k_and_mole_of_atoms": 14.6, "zero_point_energy_mev_per_atom": 84.6}, "vibrations": {"method": "Our sums over the same harmonic r²SCAN+rVV10 modes and Allen–Feldman diffusivities of our DFT code, with the cells pooled. A participation ratio is 1 where all atoms share a mode's energy equally.", "known_error": "They weren't checked against measurements. In four cells of various glasses, VASP's wavenumbers agreed within about 5 cm⁻¹ (root mean square). So small a cell describes the lowest band poorly, and overstates a localised mode's participation ratio.", "columns": ["per cent of the modes", "their mean diffusivity in mm²/s", "per cent of the conductivity at 300 K", "their mean participation ratio at Γ"], "by_wavenumber_per_cm": {"0 to 100": [2.1, 1.776, 14.5, 0.19], "100 to 200": [14.5, 0.617, 33.6, 0.34], "200 to 300": [14.7, 0.475, 24.5, 0.37], "300 to 400": [15.4, 0.343, 16.6, 0.39], "400 to 500": [15.4, 0.18, 7.6, 0.34], "500 to 600": [10.4, 0.071, 1.7, 0.22], "600 to 700": [8.6, 0.049, 0.8, 0.16], "700 to 800": [7.5, 0.035, 0.4, 0.14], "800 to 900": [6.6, 0.022, 0.2, 0.1], "900 to 1000": [3.2, 0.012, 0.0, 0.06], "1000 to 1100": [1.4, 0.005, 0.0, 0.04], "1100 to 1200": [0.1, 0.0, 0.0, 0.04], "1200 to 1300": [0.1, 0.0, 0.0, 0.03]}}, "run_times": ["r²SCAN+rVV10 relaxation, perturbation theory and Allen–Feldman sums in our DFT code, 6 runs (100 atoms): 351 to 522 s each on 16 vCPUs (AMD EPYC)."]}